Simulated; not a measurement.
{"formula": "Rb2SnTe5", "space_group": "I4/mcm", "property": "spin–orbit splittings at the band edges", "method": {"name": "r²SCAN with spin–orbit coupling", "program": "dft", "known_error": "In our tests on 11 semiconductors with no atom heavier than tellurium, r²SCAN's split-off energies were typically 5% under the measured ones (in Carrier and Wei, arXiv:cond-mat/0403409), while its gaps are usually too narrow, and its spin splittings have had only one test against measurement (Sakano et al., arXiv:1205.3005)."}, "notes": ["The bands, and so the gap, were made self-consistent with spin–orbit coupling, with no atom moved.", "The crystal has an inversion, which with time reversal keeps every level twofold, so no band's spins are split.", "Coordinates of k are in the reciprocal axes of the conventional cell.", "The remaining notes are on the crystal's structure and ground state.", "Without spin–orbit coupling, a narrow gap in r²SCAN+rVV10 of a compound of Sb, Te, Hg or Tl can be too wide as well as too narrow."], "values": {"r²SCAN_gap_without_the_coupling_eV": 0.82, "r²SCAN_gap_with_the_coupling_eV": 0.76, "valence_top_at": "zone-boundary point k = (0, 0, 1)", "conduction_bottom_at": "near k = (0, 0, 0.88)", "valence_spin_splitting_meV": 0, "valence_spin_splitting_coefficient_α_eV_Å": 0, "conduction_spin_splitting_meV": 0, "conduction_spin_splitting_coefficient_α_eV_Å": 0}, "structure": {"cell": {"a": 8.676, "c": 15.517}, "sites": [["Rb", "4a", 0, 0, 0.25], ["Rb", "4c", 0, 0, 0], ["Sn", "4b", 0, 0.5, 0.25], ["Te", "4d", 0, 0.5, 0], ["Te", "16l", 0.1769, 0.6769, 0.1369]], "relaxed_in": "r²SCAN+rVV10", "starting_structure": "a calculated one from the Materials Project"}, "ground_state": {"method": "r²SCAN+rVV10", "program": "dft", "energy_above_hull_meV_per_atom": 0, "magnetic_order": "none"}, "notes_on_the_results": {"notes": ["Without the coupling, neither edge is a threefold level that lies clear of the other bands, so no split-off energy is given.", "The remaining notes are on the crystal's structure and ground state.", "The crystal's relaxation began in space group I4cm with 16 atoms in the primitive cell, and ended within 0.03 Å of the higher symmetry of space group I4/mcm."]}, "run_times": {"this_property": ["r²SCAN single point, 2 runs (16 atoms): 12 s (16 k-points) and 24 s (75 k-points) on 4 vCPUs (Intel Xeon 6975P-C).", "r²SCAN single point with band energies (16 atoms, 36 k-points, bands at 39 k-points): 22 s on 16 vCPUs (AMD EPYC).", "r²SCAN single point with band energies (16 atoms, 36 k-points, bands at 10 k-points): 40 s on 4 vCPUs (Intel Xeon 6975P-C).", "r²SCAN+SOC single point with band energies (16 atoms, 3×3×3 k-mesh, with a search for the band edges over many further k-points): 33 s on 16 vCPUs (AMD EPYC).", "Together these used 20 vCPU-minutes."]}}